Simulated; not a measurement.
{"formula": "HgCdTe2", "space_group": "P-4m2", "property": "point defect", "of": {"defect": "Li on Cd's site"}, "method": {"name": "HSE06 supercell at one k-point, with the atoms held where r²SCAN+rVV10 left them after a search in PBEsol, and corrected for its size", "program": "VASP 6.6.1, with our DFT code for the band gap and the permittivities, and pydefect 0.10.1 for the correction", "known_error": "Only two deep acceptors' levels were checked, which were 0.06 and 0.13 eV deeper than measured."}, "notes": ["Only the nearest neighbours are listed, so longer bonds may be left out.", "A shallow level's depth isn't the hybrid's own, since the model takes its mass and permittivity from the study in r²SCAN.", "The remaining notes are on the crystal's structure and ground state.", "The ground state's two gaps alone don't show whether spin–orbit coupling has inverted the bands.", "With spin–orbit coupling a gap in r²SCAN+rVV10 is usually too narrow, unless the bands are inverted, so it needn't be nearer the real one than the gap without."], "caution": "Some of these results are doubtful; see the notes after them.", "structure": {"cell": {"a": 4.615, "c": 6.511}, "sites": [["Hg", "1a", 0, 0, 0], ["Cd", "1c", 0.5, 0.5, 0.5], ["Te", "2g", 0, 0.5, 0.2511]], "relaxed_in": "r²SCAN+rVV10", "starting_structure": "an ordered model of a disordered alloy, made by putting other elements into a structure from the Materials Project or the Crystallography Open Database and relaxing it with the learned potential PET-OMat"}, "values": {"host_band_gap_eV": 0.72, "stable_charges": [0, -1], "transition_levels": [{"charges": "0/-1", "above_valence_band_eV": 0.02, "below_conduction_band_eV": 0.7, "kind": "shallow acceptor"}]}, "ground_state": {"method": "r²SCAN+rVV10", "program": "our DFT code", "energy_above_hull_meV_per_atom": 5, "magnetic_order": "none"}, "notes_on_the_results": {"notes": ["Charges from +1 to −1 were calculated, in a supercell of 48 atoms whose images lie 12.2 Å apart. There, at one mean-value k-point, away from Γ, VASP relaxed eight defect structures with PBEsol, and then, with r²SCAN+rVV10, the best at each charge that the defect held. A relaxation stops, often at its first step in the second functional, once it is predicted to gain under 4 meV more in the first or 8 meV in the second, and that gain is counted. One that runs out of steps may have up to 50 meV left. The size correction (after Kumagai and Oba) uses a static permittivity of 15.3 to 17.5 by axis. Across a direct gap of only 0.34 eV that permittivity may be too large, and so the correction too small.", "VASP then ran HSE06 on three of the defect's structures and on the perfect cell, with the atoms held. Those are the states that were stable in r²SCAN or might become so, and the hybrid hasn't tested any other charge. The valence-band top is the perfect cell's highest level, moved by r²SCAN's step from its k-point to the true top, and the gap of 0.7 eV is HSE06's by our DFT code. These values leave out spin–orbit coupling, which narrows the ground state's gap by 0.24 eV.", "As the Fermi level rises through the gap, the defect's charge goes from 0 to −1. (0/−1) is shallow: no deeper state of its hole was found, and a hydrogen-like model with a calculated band mass of 0.34 free-electron masses binds it by roughly 0.016 eV. No positive state was found to be stable in the gap (though the crossing (+1/−1) lies only 0.02 eV inside the valence band).", "Counting from the valence-band top, the study from r²SCAN+rVV10's energies, in the same gap, has (0/−1) shallow, about 0.016 eV from the valence-band top by a hydrogen-like model.", "At a charge of −1, it has 4 Te at 2.71 to 2.74 Å, where Cd had 4 Te at 2.82 Å.", "In HSE06 some of the charge is in a band at a charge of 0, so that state is left out.", "These further numbers aren't settled. A state at a charge of 0 isn't counted, since some of the charge is in a band. If it is counted, then by HSE06's own states, at +1, 0 and −1, (0/−1) lies 0.09 eV above the valence-band top. The energy of so spread a hole depends on the cell. At its one k-point, the perfect crystal's highest filled level lies 0.11 eV below the valence-band top, and the hole gains up to 0.08 eV by exchange with itself.", "Another form of this crystal is 1 meV per atom lower, so this one may be unstable to a distortion that this supercell can't hold.", "The remaining notes are on the crystal's structure and ground state.", "In r²SCAN+rVV10, a gap as narrow as this crystal's is often half the real one, or less."]}, "run_times": {"this_property": ["Our DFT code, r²SCAN single point, 2 runs (4 atoms): 6 s (64 k-points) and 9 s (256 k-points) on 4 vCPUs (AMD EPYC).", "Our DFT code, r²SCAN single point with band energies, 4 runs (4 atoms): from 7 s (150 k-points, bands at 3 k-points) to 12 s (150 k-points, bands at 90 k-points) on 4 vCPUs (AMD EPYC), summing to 34 s.", "Our DFT code, HSE06 single point (4 atoms, 108 k-points): 16 s on 16 vCPUs (AMD EPYC).", "Our DFT code, r²SCAN DFPT Γ-point phonons, permittivity and Born charges with their ground state (4 atoms, 256 k-points, 1,372-point k-mesh for the density and further k-points of its own for the field's response): 25 s on 16 vCPUs (AMD EPYC).", "pydefect, finite-size charge corrections, 9 runs: 2 to 3 s each on 4 vCPUs (AMD EPYC), summing to 22 s.", "Its runs, timed or not, include those on the perfect crystal, and the semilocal search for the defect's structures."]}}